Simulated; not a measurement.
{"material": "amorphous P₀.₈Al₀.₂O₂.₃ on GaN", "family": "amorphous insulators on GaN and silicon carbide", "design": {"channel": "GaN", "host": "P", "guest": "Al", "share": 0.2, "nitrogen": 0}, "what": "one periodic stack of amorphous P₀.₈Al₀.₂O₂.₃ and GaN(0001), with two interfaces", "formula": "Al7Ga120H18N120O92P29", "method": "Quenched from the melt with the learned potential PET-MAD, and partly relaxed in r²SCAN with the channel's inner planes held. The barriers use this stack's line-up, HSE06 edges for the channel, and dielectric-dependent PBE0 edges for the vibrating glass. The channel is two mirrored halves, whose backs are capped with hydrogen and face each other across a gap.", "check_against_measurements": {"summary": "Barriers for holes were compared with 18 photoemission values from three groups, mostly of simple oxides on GaN. A change of insulator within one group's values was 0.63 eV off, against 1.03 eV for predicting no change, but among the metal oxides alone it was hardly better than predicting no change. Barriers for electrons failed the same check (1.6 eV off, no better than no change), and oxynitrides, the interface's own dipole and the other properties are unchecked.", "properties": {"barrier for holes": {"bar": "missed, with an error in a change of 0.63 eV, where 0.5 was allowed and predicting no change gives 1.03", "least_change_taken_as_resolved": "0.65 eV"}}, "failed": {"barrier for electrons": "an error in a change of 1.63 eV, against a bar of 0.50 and 1.60 for predicting no change"}}, "known_limit": "Against 12 measured cases on GaN and SiC, ten of this method's conduction edges were within about 0.8 eV, as often high as low. MgO's was about 3 eV too low, and that of an oxide of Al and Ti 1.5 eV too high. So a change in the barrier for electrons between insulators was no better than predicting none.", "caveats": ["By our own rule, a cell is partly crystallised if its cations' strongest Bragg peak is over half a perfect crystal's. Glassy ones have 0.15 to 0.4 of it, and some lie between.", "The hybrid's gaps of these glasses can miss those of real films by about 2 eV either way. Silica's is 9.9 eV against a measured 8.9 (Afanas'ev and Stesmans, 2000), and MgO's barriers on GaN are 2.3 eV for holes and 0.1 for electrons, against a measured 1.2 and 2.8 (Supardan and colleagues, 2019)."], "quench_ps": 13.8, "partly_crystallised": false, "strongest_bragg_peak_of_the_cations": 0.203, "barriers_ev": {"electrons": 4.997, "holes": 1.303}, "r2scan_gap_at_one_k_point_ev": 1.434, "largest_force_left_ev_angstrom": 0.086, "structure_from_learned_potential": {"lattice_angstrom": [[9.567, 5.524, 0.0], [-9.567, 5.524, 0.0], [0.0, 0.0, 48.831]], "sites_fractional": [["Ga", 0.0013, 0.5022, 0.5741], ["Ga", 0.1675, 0.8341, 0.5713], ["Ga", 0.0006, 0.0006, 0.5712], ["Ga", 0.1751, 0.3323, 0.5752], ["Ga", 0.3375, 0.6697, 0.5744], ["Ga", 0.3314, 0.1642, 0.5731], ["Ga", 0.5053, 0.5011, 0.5748], ["Ga", 0.673, 0.8371, 0.5729], ["Ga", 0.5002, 0.9972, 0.5753], ["Ga", 0.6599, 0.3318, 0.5754], ["Ga", 0.8339, 0.6676, 0.5745], ["Ga", 0.8351, 0.1654, 0.5737], ["N", 0.1702, 0.6658, 0.5606], ["N", 0.3369, 0.0, 0.5612], ["N", 0.167, 0.1669, 0.5598], ["N", 0.3382, 0.5037, 0.5624], ["N", 0.5037, 0.8345, 0.5613], ["N", 0.4957, 0.3316, 0.5605], ["N", 0.6702, 0.6693, 0.5611], ["N", 0.8348, 0.0026, 0.5588], ["N", 0.6662, 0.1667, 0.563], ["N", 0.8301, 0.4968, 0.5619], ["N", 0.9996, 0.833, 0.56], ["N", 0.0057, 0.3356, 0.5634], ["Ga", 0.1674, 0.666, 0.521], ["Ga", 0.3344, 0.0005, 0.5211], ["Ga", 0.1668, 0.1671, 0.5206], ["Ga", 0.3344, 0.5006, 0.5219], ["Ga", 0.5006, 0.8336, 0.5214], ["Ga", 0.4995, 0.3334, 0.5212], ["Ga", 0.6673, 0.667, 0.5213], ["Ga", 0.8332, 0.0002, 0.5201], ["Ga", 0.6663, 0.1667, 0.5221], ["Ga", 0.8323, 0.4993, 0.5218], ["Ga", 0.9992, 0.8329, 0.5206], ["Ga", 0.0013, 0.3336, 0.522], ["N", 0.0, 0.5, 0.5083], ["N", 0.1667, 0.8333, 0.5083], ["N", 0.0, 0.0, 0.5083], ["N", 0.1667, 0.3333, 0.5083], ["N", 0.3333, 0.6667, 0.5083], ["N", 0.3333, 0.1667, 0.5083], ["N", 0.5, 0.5, 0.5083], ["N", 0.6667, 0.8333, 0.5083], ["N", 0.5, 0.0, 0.5083], ["N", 0.6667, 0.3333, 0.5083], ["N", 0.8333, 0.6667, 0.5083], ["N", 0.8333, 0.1667, 0.5083], ["Ga", 0.0, 0.5, 0.4682], ["Ga", 0.1667, 0.8333, 0.4682], ["Ga", 0.0, 0.0, 0.4682], ["Ga", 0.1667, 0.3333, 0.4682], ["Ga", 0.3333, 0.6667, 0.4682], ["Ga", 0.3333, 0.1667, 0.4682], ["Ga", 0.5, 0.5, 0.4682], ["Ga", 0.6667, 0.8333, 0.4682], ["Ga", 0.5, 0.0, 0.4682], ["Ga", 0.6667, 0.3333, 0.4682], ["Ga", 0.8333, 0.6667, 0.4682], ["Ga", 0.8333, 0.1667, 0.4682], ["N", 0.1667, 0.6667, 0.4551], ["N", 0.3333, 1.0, 0.4551], ["N", 0.1667, 0.1667, 0.4551], ["N", 0.3333, 0.5, 0.4551], ["N", 0.5, 0.8333, 0.4551], ["N", 0.5, 0.3333, 0.4551], ["N", 0.6667, 0.6667, 0.4551], ["N", 0.8333, 1.0, 0.4551], ["N", 0.6667, 0.1667, 0.4551], ["N", 0.8333, 0.5, 0.4551], ["N", 0.0, 0.8333, 0.4551], ["N", 1.0, 0.3333, 0.4551], ["Ga", 0.1667, 0.6667, 0.415], ["Ga", 0.3333, 1.0, 0.415], ["Ga", 0.1667, 0.1667, 0.415], ["Ga", 0.3333, 0.5, 0.415], ["Ga", 0.5, 0.8333, 0.415], ["Ga", 0.5, 0.3333, 0.415], ["Ga", 0.6667, 0.6667, 0.415], ["Ga", 0.8333, 1.0, 0.415], ["Ga", 0.6667, 0.1667, 0.415], ["Ga", 0.8333, 0.5, 0.415], ["Ga", 0.0, 0.8333, 0.415], ["Ga", 1.0, 0.3333, 0.415], ["N", 0.0, 0.5, 0.4019], ["N", 0.1667, 0.8333, 0.4019], ["N", 0.0, 0.0, 0.4019], ["N", 0.1667, 0.3333, 0.4019], ["N", 0.3333, 0.6667, 0.4019], ["N", 0.3333, 0.1667, 0.4019], ["N", 0.5, 0.5, 0.4019], ["N", 0.6667, 0.8333, 0.4019], ["N", 0.5, 0.0, 0.4019], ["N", 0.6667, 0.3333, 0.4019], ["N", 0.8333, 0.6667, 0.4019], ["N", 0.8333, 0.1667, 0.4019], ["Ga", 0.0, 0.5, 0.3618], ["Ga", 0.1667, 0.8333, 0.3618], ["Ga", 0.0, 0.0, 0.3618], ["Ga", 0.1667, 0.3333, 0.3618], ["Ga", 0.3333, 0.6667, 0.3618], ["Ga", 0.3333, 0.1667, 0.3618], ["Ga", 0.5, 0.5, 0.3618], ["Ga", 0.6667, 0.8333, 0.3618], ["Ga", 0.5, 0.0, 0.3618], ["Ga", 0.6667, 0.3333, 0.3618], ["Ga", 0.8333, 0.6667, 0.3618], ["Ga", 0.8333, 0.1667, 0.3618], ["N", 0.1667, 0.6667, 0.3487], ["N", 0.3333, 1.0, 0.3487], ["N", 0.1667, 0.1667, 0.3487], ["N", 0.3333, 0.5, 0.3487], ["N", 0.5, 0.8333, 0.3487], ["N", 0.5, 0.3333, 0.3487], ["N", 0.6667, 0.6667, 0.3487], ["N", 0.8333, 1.0, 0.3487], ["N", 0.6667, 0.1667, 0.3487], ["N", 0.8333, 0.5, 0.3487], ["N", 0.0, 0.8333, 0.3487], ["N", 1.0, 0.3333, 0.3487], ["H", 0.3333, 1.0, 0.3278], ["H", 0.1667, 0.1667, 0.3278], ["H", 0.3333, 0.5, 0.3278], ["H", 0.5, 0.8333, 0.3278], ["H", 0.6667, 0.6667, 0.3278], ["H", 0.6667, 0.1667, 0.3278], ["H", 0.8333, 0.5, 0.3278], ["H", 0.0, 0.8333, 0.3278], ["H", 1.0, 0.3333, 0.3278], ["Ga", 0.0012, 0.4968, 0.9996], ["Ga", 0.1707, 0.8383, 0.0002], ["Ga", 0.0024, 0.0011, 0.9988], ["Ga", 0.1712, 0.3372, 0.0022], ["Ga", 0.3375, 0.6698, 0.9998], ["Ga", 0.3369, 0.1744, 0.0006], ["Ga", 0.5033, 0.5024, 0.0027], ["Ga", 0.6719, 0.837, 0.9984], ["Ga", 0.5027, 0.005, 0.0007], ["Ga", 0.6662, 0.3357, 0.9997], ["Ga", 0.8348, 0.6642, 0.0013], ["Ga", 0.8427, 0.1721, 0.0007], ["N", 0.1683, 0.6686, 0.0112], ["N", 0.3345, 0.005, 0.0132], ["N", 0.1677, 0.1687, 0.0136], ["N", 0.3379, 0.5058, 0.0137], ["N", 0.5019, 0.8371, 0.0133], ["N", 0.5034, 0.336, 0.0152], ["N", 0.6704, 0.6714, 0.0131], ["N", 0.8362, 0.0017, 0.0124], ["N", 0.673, 0.1711, 0.012], ["N", 0.8358, 0.4983, 0.0129], ["N", 0.0019, 0.8339, 0.0127], ["N", 0.0046, 0.3373, 0.0152], ["Ga", 0.1667, 0.6666, 0.0525], ["Ga", 0.3335, 0.001, 0.0532], ["Ga", 0.1667, 0.1667, 0.0532], ["Ga", 0.3337, 0.5009, 0.0536], ["Ga", 0.5004, 0.8338, 0.053], ["Ga", 0.5004, 0.3332, 0.0541], ["Ga", 0.6674, 0.6681, 0.0533], ["Ga", 0.8338, 0.9999, 0.0527], ["Ga", 0.668, 0.1677, 0.0528], ["Ga", 0.8337, 0.4992, 0.053], ["Ga", 0.0005, 0.834, 0.053], ["Ga", 0.0004, 0.3339, 0.054], ["N", 0.0, 0.5, 0.0663], ["N", 0.1667, 0.8333, 0.0663], ["N", 0.0, 0.0, 0.0663], ["N", 0.1667, 0.3333, 0.0663], ["N", 0.3333, 0.6667, 0.0663], ["N", 0.3333, 0.1667, 0.0663], ["N", 0.5, 0.5, 0.0663], ["N", 0.6667, 0.8333, 0.0663], ["N", 0.5, 0.0, 0.0663], ["N", 0.6667, 0.3333, 0.0663], ["N", 0.8333, 0.6667, 0.0663], ["N", 0.8333, 0.1667, 0.0663], ["Ga", 0.0, 0.5, 0.1064], ["Ga", 0.1667, 0.8333, 0.1064], ["Ga", 0.0, 0.0, 0.1064], ["Ga", 0.1667, 0.3333, 0.1064], ["Ga", 0.3333, 0.6667, 0.1064], ["Ga", 0.3333, 0.1667, 0.1064], ["Ga", 0.5, 0.5, 0.1064], ["Ga", 0.6667, 0.8333, 0.1064], ["Ga", 0.5, 0.0, 0.1064], ["Ga", 0.6667, 0.3333, 0.1064], ["Ga", 0.8333, 0.6667, 0.1064], ["Ga", 0.8333, 0.1667, 0.1064], ["N", 0.1667, 0.6667, 0.1195], ["N", 0.3333, 1.0, 0.1195], ["N", 0.1667, 0.1667, 0.1195], ["N", 0.3333, 0.5, 0.1195], ["N", 0.5, 0.8333, 0.1195], ["N", 0.5, 0.3333, 0.1195], ["N", 0.6667, 0.6667, 0.1195], ["N", 0.8333, 1.0, 0.1195], ["N", 0.6667, 0.1667, 0.1195], ["N", 0.8333, 0.5, 0.1195], ["N", 0.0, 0.8333, 0.1195], ["N", 1.0, 0.3333, 0.1195], ["Ga", 0.1667, 0.6667, 0.1596], ["Ga", 0.3333, 1.0, 0.1596], ["Ga", 0.1667, 0.1667, 0.1596], ["Ga", 0.3333, 0.5, 0.1596], ["Ga", 0.5, 0.8333, 0.1596], ["Ga", 0.5, 0.3333, 0.1596], ["Ga", 0.6667, 0.6667, 0.1596], ["Ga", 0.8333, 1.0, 0.1596], ["Ga", 0.6667, 0.1667, 0.1596], ["Ga", 0.8333, 0.5, 0.1596], ["Ga", 0.0, 0.8333, 0.1596], ["Ga", 1.0, 0.3333, 0.1596], ["N", 0.0, 0.5, 0.1727], ["N", 0.1667, 0.8333, 0.1727], ["N", 0.0, 0.0, 0.1727], ["N", 0.1667, 0.3333, 0.1727], ["N", 0.3333, 0.6667, 0.1727], ["N", 0.3333, 0.1667, 0.1727], ["N", 0.5, 0.5, 0.1727], ["N", 0.6667, 0.8333, 0.1727], ["N", 0.5, 0.0, 0.1727], ["N", 0.6667, 0.3333, 0.1727], ["N", 0.8333, 0.6667, 0.1727], ["N", 0.8333, 0.1667, 0.1727], ["Ga", 0.0, 0.5, 0.2127], ["Ga", 0.1667, 0.8333, 0.2127], ["Ga", 0.0, 0.0, 0.2127], ["Ga", 0.1667, 0.3333, 0.2127], ["Ga", 0.3333, 0.6667, 0.2127], ["Ga", 0.3333, 0.1667, 0.2127], ["Ga", 0.5, 0.5, 0.2127], ["Ga", 0.6667, 0.8333, 0.2127], ["Ga", 0.5, 0.0, 0.2127], ["Ga", 0.6667, 0.3333, 0.2127], ["Ga", 0.8333, 0.6667, 0.2127], ["Ga", 0.8333, 0.1667, 0.2127], ["N", 0.1667, 0.6667, 0.2259], ["N", 0.3333, 1.0, 0.2259], ["N", 0.1667, 0.1667, 0.2259], ["N", 0.3333, 0.5, 0.2259], ["N", 0.5, 0.8333, 0.2259], ["N", 0.5, 0.3333, 0.2259], ["N", 0.6667, 0.6667, 0.2259], ["N", 0.8333, 1.0, 0.2259], ["N", 0.6667, 0.1667, 0.2259], ["N", 0.8333, 0.5, 0.2259], ["N", 0.0, 0.8333, 0.2259], ["N", 1.0, 0.3333, 0.2259], ["H", 0.3333, 1.0, 0.2467], ["H", 0.1667, 0.1667, 0.2467], ["H", 0.3333, 0.5, 0.2467], ["H", 0.5, 0.8333, 0.2467], ["H", 0.6667, 0.6667, 0.2467], ["H", 0.6667, 0.1667, 0.2467], ["H", 0.8333, 0.5, 0.2467], ["H", 0.0, 0.8333, 0.2467], ["H", 1.0, 0.3333, 0.2467], ["O", 0.4712, 0.1723, 0.7639], ["O", 0.96, 0.4764, 0.7253], ["O", 0.3503, 0.6791, 0.9606], ["P", 0.5432, 0.0507, 0.936], ["O", 0.8067, 0.1285, 0.7291], ["O", 0.1896, 0.8333, 0.6898], ["O", 0.2603, 0.1851, 0.7528], ["O", 0.4164, 0.7352, 0.6963], ["O", 0.0277, 0.9282, 0.6822], ["O", 0.3484, 0.1669, 0.8822], ["O", 0.2775, 0.9051, 0.8847], ["O", 0.912, 0.1905, 0.9653], ["P", 0.0331, 0.438, 0.7464], ["O", 0.6534, 0.7508, 0.6803], ["O", 0.8254, 0.8453, 0.9666], ["O", 0.977, 0.007, 0.6083], ["O", 0.8606, 0.0059, 0.6508], ["O", 0.1773, 0.8604, 0.9613], ["P", 0.5386, 0.0826, 0.7694], ["O", 0.5029, 0.371, 0.9225], ["O", 0.0351, 0.6983, 0.6516], ["P", 0.0449, 0.7616, 0.7844], ["O", 0.4062, 0.1612, 0.7134], ["O", 0.9913, 0.1752, 0.6923], ["O", 0.447, 0.7311, 0.7702], ["O", 0.2973, 0.8142, 0.6493], ["O", 0.8267, 0.9161, 0.8176], ["P", 0.5052, 0.3606, 0.9534], ["P", 0.583, 0.4143, 0.6299], ["P", 0.5483, 0.793, 0.6813], ["O", 0.6946, 0.1853, 0.777], ["O", 0.1479, 0.7139, 0.7928], ["O", 0.0473, 0.3178, 0.874], ["O", 0.4221, 0.3264, 0.6414], ["P", 0.0632, 0.8487, 0.7033], ["P", 0.1248, 0.9441, 0.9458], ["O", 0.6368, 0.711, 0.8783], ["Al", 0.8599, 0.5683, 0.7326], ["O", 0.6407, 0.9652, 0.6956], ["O", 0.9936, 0.4496, 0.9623], ["Al", 0.3967, 0.3351, 0.8936], ["O", 0.9307, 0.7307, 0.806], ["O", 0.4515, 0.609, 0.8435], ["P", 0.4165, 0.825, 0.6304], ["O", 0.7494, 0.92, 0.9095], ["P", 0.3459, 0.5012, 0.819], ["O", 0.7035, 0.5586, 0.7206], ["O", 0.4633, 0.0982, 0.9159], ["P", 0.3981, 0.2186, 0.7397], ["O", 0.0527, 0.3124, 0.7354], ["P", 0.9643, 0.1642, 0.7224], ["O", 0.5152, 0.6936, 0.9222], ["O", 0.1505, 0.5828, 0.6767], ["O", 0.1717, 0.1752, 0.6512], ["P", 0.5703, 0.7251, 0.7593], ["O", 0.1778, 0.5483, 0.7546], ["P", 0.5715, 0.5924, 0.8556], ["O", 0.9658, 0.6828, 0.7588], ["P", 0.7889, 0.3568, 0.7808], ["O", 0.0088, 0.5425, 0.6115], ["O", 0.0645, 0.0864, 0.838], ["P", 0.1687, 0.7168, 0.6689], ["O", 0.7852, 0.3954, 0.809], ["O", 0.6321, 0.3481, 0.9627], ["O", 0.4686, 0.8855, 0.9269], ["Al", 0.0178, 0.0669, 0.6687], ["O", 0.8447, 0.6336, 0.9627], ["O", 0.6812, 0.4723, 0.6524], ["P", 0.1433, 0.3964, 0.8983], ["P", 0.5477, 0.4985, 0.7201], ["O", 0.6644, 0.8756, 0.7427], ["Al", 0.103, 0.0287, 0.7581], ["O", 0.1421, 0.807, 0.6083], ["O", 0.6026, 0.3082, 0.6113], ["O", 0.6068, 0.8534, 0.9633], ["O", 0.6771, 0.7256, 0.7784], ["O", 0.2166, 0.032, 0.922], ["P", 0.6603, 0.9923, 0.7259], ["O", 0.2671, 0.5771, 0.8115], ["O", 0.2074, 0.548, 0.9003], ["P", 0.6661, 0.7697, 0.9079], ["O", 0.4619, 0.9622, 0.7871], ["P", 0.0242, 0.3326, 0.9539], ["O", 0.4702, 0.9565, 0.6131], ["O", 0.9483, 0.7001, 0.7062], ["O", 0.49, 0.3816, 0.7435], ["O", 0.7346, 0.6879, 0.9228], ["O", 0.5564, 0.0304, 0.7385], ["P", 0.0126, 0.6787, 0.62], ["Al", 0.7819, 0.7462, 0.8084], ["O", 0.0264, 0.3168, 0.9226], ["O", 0.462, 0.4577, 0.6957], ["O", 0.24, 0.336, 0.6108], ["O", 0.9841, 0.8352, 0.9304], ["O", 0.9373, 0.1854, 0.8192], ["Al", 0.2693, 0.666, 0.7822], ["O", 0.6855, 0.6294, 0.8351], ["P", 0.9606, 0.059, 0.8141], ["O", 0.5167, 0.4533, 0.8694], ["O", 0.8796, 0.6783, 0.6118], ["O", 0.3694, 0.2332, 0.964], ["O", 0.4783, 0.0364, 0.9645], ["O", 0.1212, 0.9307, 0.7289], ["P", 0.4812, 0.7762, 0.9449], ["O", 0.6928, 0.1335, 0.9325], ["O", 0.5338, 0.8456, 0.6504], ["O", 0.2471, 0.3404, 0.9011], ["P", 0.8431, 0.7506, 0.9471], ["O", 0.2488, 0.3715, 0.8355], ["O", 0.9417, 0.3741, 0.7728], ["P", 0.8439, 0.0016, 0.6201], ["O", 0.9828, 0.0544, 0.7356], ["O", 0.7531, 0.4194, 0.7569], ["Al", 0.076, 0.2538, 0.8442], ["O", 0.0939, 0.0355, 0.964], ["O", 0.5228, 0.6147, 0.7369], ["P", 0.2751, 0.2401, 0.6281], ["O", 0.7127, 0.8681, 0.61], ["O", 0.517, 0.4968, 0.9651], ["O", 0.3633, 0.6936, 0.6129], ["O", 0.1684, 0.3655, 0.9649], ["O", 0.4318, 0.4868, 0.7978], ["O", 0.2813, 0.1306, 0.6096], ["O", 0.5719, 0.5194, 0.6098], ["P", 0.3244, 0.0383, 0.8979], ["O", 0.0187, 0.0698, 0.7856], ["O", 0.1311, 0.9179, 0.7801], ["O", 0.8374, 0.1326, 0.6108]]}, "structure_after_r2scan": {"lattice_angstrom": [[9.567, 5.524, 0.0], [-9.567, 5.524, 0.0], [0.0, 0.0, 48.831]], "sites_fractional": [["Ga", 0.9994, 0.5016, 0.5743], ["Ga", 0.1651, 0.8332, 0.5719], ["Ga", 0.9983, 0.9997, 0.5716], ["Ga", 0.1727, 0.3312, 0.5757], ["Ga", 0.3355, 0.6692, 0.5753], ["Ga", 0.3287, 0.1632, 0.5736], ["Ga", 0.5029, 0.5004, 0.5749], ["Ga", 0.6707, 0.8362, 0.5733], ["Ga", 0.4971, 0.9956, 0.5762], ["Ga", 0.6574, 0.3316, 0.5761], ["Ga", 0.8328, 0.667, 0.5743], ["Ga", 0.8331, 0.1649, 0.574], ["N", 0.1689, 0.6655, 0.5609], ["N", 0.3347, 0.9992, 0.5616], ["N", 0.1648, 0.1662, 0.56], ["N", 0.3357, 0.5028, 0.5628], ["N", 0.5015, 0.8338, 0.5617], ["N", 0.4936, 0.3307, 0.5607], ["N", 0.6685, 0.6684, 0.5613], ["N", 0.8326, 0.0019, 0.5589], ["N", 0.6635, 0.1658, 0.5635], ["N", 0.8281, 0.4956, 0.5619], ["N", 0.9981, 0.8328, 0.5599], ["N", 0.0039, 0.335, 0.5635], ["Ga", 0.1674, 0.6661, 0.5213], ["Ga", 0.3343, 0.0005, 0.5214], ["Ga", 0.1666, 0.1671, 0.5209], ["Ga", 0.3339, 0.5006, 0.5222], ["Ga", 0.5002, 0.8336, 0.5217], ["Ga", 0.4993, 0.3332, 0.5214], ["Ga", 0.6672, 0.667, 0.5215], ["Ga", 0.833, 0.0001, 0.5203], ["Ga", 0.6657, 0.1665, 0.5224], ["Ga", 0.832, 0.4991, 0.5218], ["Ga", 0.9992, 0.8331, 0.5207], ["Ga", 0.0012, 0.3336, 0.5222], ["N", 0.0, 0.5, 0.5083], ["N", 0.1667, 0.8333, 0.5083], ["N", 0.0, 0.0, 0.5083], ["N", 0.1667, 0.3333, 0.5083], ["N", 0.3333, 0.6667, 0.5083], ["N", 0.3333, 0.1667, 0.5083], ["N", 0.5, 0.5, 0.5083], ["N", 0.6667, 0.8333, 0.5083], ["N", 0.5, 0.0, 0.5083], ["N", 0.6667, 0.3333, 0.5083], ["N", 0.8333, 0.6667, 0.5083], ["N", 0.8333, 0.1667, 0.5083], ["Ga", 0.0, 0.5, 0.4682], ["Ga", 0.1667, 0.8333, 0.4682], ["Ga", 0.0, 0.0, 0.4682], ["Ga", 0.1667, 0.3333, 0.4682], ["Ga", 0.3333, 0.6667, 0.4682], ["Ga", 0.3333, 0.1667, 0.4682], ["Ga", 0.5, 0.5, 0.4682], ["Ga", 0.6667, 0.8333, 0.4682], ["Ga", 0.5, 0.0, 0.4682], ["Ga", 0.6667, 0.3333, 0.4682], ["Ga", 0.8333, 0.6667, 0.4682], ["Ga", 0.8333, 0.1667, 0.4682], ["N", 0.1667, 0.6667, 0.4551], ["N", 0.3333, 1.0, 0.4551], ["N", 0.1667, 0.1667, 0.4551], ["N", 0.3333, 0.5, 0.4551], ["N", 0.5, 0.8333, 0.4551], ["N", 0.5, 0.3333, 0.4551], ["N", 0.6667, 0.6667, 0.4551], ["N", 0.8333, 1.0, 0.4551], ["N", 0.6667, 0.1667, 0.4551], ["N", 0.8333, 0.5, 0.4551], ["N", 0.0, 0.8333, 0.4551], ["N", 1.0, 0.3333, 0.4551], ["Ga", 0.1667, 0.6667, 0.415], ["Ga", 0.3333, 1.0, 0.415], ["Ga", 0.1667, 0.1667, 0.415], ["Ga", 0.3333, 0.5, 0.415], ["Ga", 0.5, 0.8333, 0.415], ["Ga", 0.5, 0.3333, 0.415], ["Ga", 0.6667, 0.6667, 0.415], ["Ga", 0.8333, 1.0, 0.415], ["Ga", 0.6667, 0.1667, 0.415], ["Ga", 0.8333, 0.5, 0.415], ["Ga", 0.0, 0.8333, 0.415], ["Ga", 1.0, 0.3333, 0.415], ["N", 0.0, 0.5, 0.4019], ["N", 0.1667, 0.8333, 0.4019], ["N", 0.0, 0.0, 0.4019], ["N", 0.1667, 0.3333, 0.4019], ["N", 0.3333, 0.6667, 0.4019], ["N", 0.3333, 0.1667, 0.4019], ["N", 0.5, 0.5, 0.4019], ["N", 0.6667, 0.8333, 0.4019], ["N", 0.5, 0.0, 0.4019], ["N", 0.6667, 0.3333, 0.4019], ["N", 0.8333, 0.6667, 0.4019], ["N", 0.8333, 0.1667, 0.4019], ["Ga", 0.0, 0.5, 0.3618], ["Ga", 0.1667, 0.8333, 0.3618], ["Ga", 0.0, 0.0, 0.3618], ["Ga", 0.1667, 0.3333, 0.3618], ["Ga", 0.3333, 0.6667, 0.3618], ["Ga", 0.3333, 0.1667, 0.3618], ["Ga", 0.5, 0.5, 0.3618], ["Ga", 0.6667, 0.8333, 0.3618], ["Ga", 0.5, 0.0, 0.3618], ["Ga", 0.6667, 0.3333, 0.3618], ["Ga", 0.8333, 0.6667, 0.3618], ["Ga", 0.8333, 0.1667, 0.3618], ["N", 0.1667, 0.6667, 0.3487], ["N", 0.3333, 1.0, 0.3487], ["N", 0.1667, 0.1667, 0.3487], ["N", 0.3333, 0.5, 0.3487], ["N", 0.5, 0.8333, 0.3487], ["N", 0.5, 0.3333, 0.3487], ["N", 0.6667, 0.6667, 0.3487], ["N", 0.8333, 1.0, 0.3487], ["N", 0.6667, 0.1667, 0.3487], ["N", 0.8333, 0.5, 0.3487], ["N", 0.0, 0.8333, 0.3487], ["N", 1.0, 0.3333, 0.3487], ["H", 0.3333, 1.0, 0.3278], ["H", 0.1667, 0.1667, 0.3278], ["H", 0.3333, 0.5, 0.3278], ["H", 0.5, 0.8333, 0.3278], ["H", 0.6667, 0.6667, 0.3278], ["H", 0.6667, 0.1667, 0.3278], ["H", 0.8333, 0.5, 0.3278], ["H", 0.0, 0.8333, 0.3278], ["H", 1.0, 0.3333, 0.3278], ["Ga", 0.9998, 0.4947, 0.9993], ["Ga", 0.1686, 0.8359, 0.0002], ["Ga", 0.0019, 0.9994, 0.9996], ["Ga", 0.1691, 0.3344, 0.002], ["Ga", 0.3359, 0.6674, 0.9999], ["Ga", 0.3353, 0.171, 0.0012], ["Ga", 0.5013, 0.4987, 0.0024], ["Ga", 0.671, 0.8328, 0.9974], ["Ga", 0.5005, 0.0013, 0.0002], ["Ga", 0.664, 0.3327, 0.9995], ["Ga", 0.8332, 0.662, 0.0012], ["Ga", 0.8401, 0.1693, 0.0005], ["N", 0.1668, 0.6666, 0.0114], ["N", 0.3332, 0.002, 0.0133], ["N", 0.1668, 0.1668, 0.0138], ["N", 0.3359, 0.5026, 0.0136], ["N", 0.5011, 0.8347, 0.0131], ["N", 0.5022, 0.3335, 0.0153], ["N", 0.668, 0.6674, 0.0131], ["N", 0.8343, 0.9987, 0.0121], ["N", 0.6703, 0.168, 0.0119], ["N", 0.8342, 0.4954, 0.0128], ["N", 0.0001, 0.8314, 0.013], ["N", 0.0029, 0.3347, 0.0151], ["Ga", 0.1666, 0.6664, 0.0525], ["Ga", 0.3334, 0.0005, 0.0532], ["Ga", 0.1667, 0.1667, 0.0534], ["Ga", 0.3336, 0.5005, 0.0535], ["Ga", 0.5003, 0.8336, 0.0528], ["Ga", 0.5004, 0.3332, 0.0541], ["Ga", 0.6669, 0.6677, 0.0531], ["Ga", 0.8331, 0.9994, 0.0525], ["Ga", 0.6673, 0.1672, 0.0526], ["Ga", 0.8333, 0.4987, 0.0529], ["Ga", 0.0001, 0.8334, 0.0531], ["Ga", 0.0002, 0.3336, 0.0539], ["N", 0.0, 0.5, 0.0663], ["N", 0.1667, 0.8333, 0.0663], ["N", 0.0, 0.0, 0.0663], ["N", 0.1667, 0.3333, 0.0663], ["N", 0.3333, 0.6667, 0.0663], ["N", 0.3333, 0.1667, 0.0663], ["N", 0.5, 0.5, 0.0663], ["N", 0.6667, 0.8333, 0.0663], ["N", 0.5, 0.0, 0.0663], ["N", 0.6667, 0.3333, 0.0663], ["N", 0.8333, 0.6667, 0.0663], ["N", 0.8333, 0.1667, 0.0663], ["Ga", 0.0, 0.5, 0.1064], ["Ga", 0.1667, 0.8333, 0.1064], ["Ga", 0.0, 0.0, 0.1064], ["Ga", 0.1667, 0.3333, 0.1064], ["Ga", 0.3333, 0.6667, 0.1064], ["Ga", 0.3333, 0.1667, 0.1064], ["Ga", 0.5, 0.5, 0.1064], ["Ga", 0.6667, 0.8333, 0.1064], ["Ga", 0.5, 0.0, 0.1064], ["Ga", 0.6667, 0.3333, 0.1064], ["Ga", 0.8333, 0.6667, 0.1064], ["Ga", 0.8333, 0.1667, 0.1064], ["N", 0.1667, 0.6667, 0.1195], ["N", 0.3333, 1.0, 0.1195], ["N", 0.1667, 0.1667, 0.1195], ["N", 0.3333, 0.5, 0.1195], ["N", 0.5, 0.8333, 0.1195], ["N", 0.5, 0.3333, 0.1195], ["N", 0.6667, 0.6667, 0.1195], ["N", 0.8333, 1.0, 0.1195], ["N", 0.6667, 0.1667, 0.1195], ["N", 0.8333, 0.5, 0.1195], ["N", 0.0, 0.8333, 0.1195], ["N", 1.0, 0.3333, 0.1195], ["Ga", 0.1667, 0.6667, 0.1596], ["Ga", 0.3333, 1.0, 0.1596], ["Ga", 0.1667, 0.1667, 0.1596], ["Ga", 0.3333, 0.5, 0.1596], ["Ga", 0.5, 0.8333, 0.1596], ["Ga", 0.5, 0.3333, 0.1596], ["Ga", 0.6667, 0.6667, 0.1596], ["Ga", 0.8333, 1.0, 0.1596], ["Ga", 0.6667, 0.1667, 0.1596], ["Ga", 0.8333, 0.5, 0.1596], ["Ga", 0.0, 0.8333, 0.1596], ["Ga", 1.0, 0.3333, 0.1596], ["N", 0.0, 0.5, 0.1727], ["N", 0.1667, 0.8333, 0.1727], ["N", 0.0, 0.0, 0.1727], ["N", 0.1667, 0.3333, 0.1727], ["N", 0.3333, 0.6667, 0.1727], ["N", 0.3333, 0.1667, 0.1727], ["N", 0.5, 0.5, 0.1727], ["N", 0.6667, 0.8333, 0.1727], ["N", 0.5, 0.0, 0.1727], ["N", 0.6667, 0.3333, 0.1727], ["N", 0.8333, 0.6667, 0.1727], ["N", 0.8333, 0.1667, 0.1727], ["Ga", 0.0, 0.5, 0.2127], ["Ga", 0.1667, 0.8333, 0.2127], ["Ga", 0.0, 0.0, 0.2127], ["Ga", 0.1667, 0.3333, 0.2127], ["Ga", 0.3333, 0.6667, 0.2127], ["Ga", 0.3333, 0.1667, 0.2127], ["Ga", 0.5, 0.5, 0.2127], ["Ga", 0.6667, 0.8333, 0.2127], ["Ga", 0.5, 0.0, 0.2127], ["Ga", 0.6667, 0.3333, 0.2127], ["Ga", 0.8333, 0.6667, 0.2127], ["Ga", 0.8333, 0.1667, 0.2127], ["N", 0.1667, 0.6667, 0.2259], ["N", 0.3333, 1.0, 0.2259], ["N", 0.1667, 0.1667, 0.2259], ["N", 0.3333, 0.5, 0.2259], ["N", 0.5, 0.8333, 0.2259], ["N", 0.5, 0.3333, 0.2259], ["N", 0.6667, 0.6667, 0.2259], ["N", 0.8333, 1.0, 0.2259], ["N", 0.6667, 0.1667, 0.2259], ["N", 0.8333, 0.5, 0.2259], ["N", 0.0, 0.8333, 0.2259], ["N", 1.0, 0.3333, 0.2259], ["H", 0.3333, 1.0, 0.2467], ["H", 0.1667, 0.1667, 0.2467], ["H", 0.3333, 0.5, 0.2467], ["H", 0.5, 0.8333, 0.2467], ["H", 0.6667, 0.6667, 0.2467], ["H", 0.6667, 0.1667, 0.2467], ["H", 0.8333, 0.5, 0.2467], ["H", 0.0, 0.8333, 0.2467], ["H", 1.0, 0.3333, 0.2467], ["O", 0.4597, 0.1774, 0.7688], ["O", 0.9474, 0.4681, 0.7256], ["O", 0.3412, 0.6625, 0.9609], ["P", 0.5277, 0.0301, 0.935], ["O", 0.7927, 0.1231, 0.7303], ["O", 0.1707, 0.8146, 0.6917], ["O", 0.2402, 0.1722, 0.7569], ["O", 0.3928, 0.7266, 0.6962], ["O", 0.0133, 0.9118, 0.6814], ["O", 0.3335, 0.1472, 0.8816], ["O", 0.2466, 0.8813, 0.8864], ["O", 0.8997, 0.1892, 0.9646], ["P", 0.0186, 0.4291, 0.7469], ["O", 0.6453, 0.7644, 0.6853], ["O", 0.811, 0.8284, 0.9665], ["O", 0.9701, 0.0009, 0.6086], ["O", 0.8553, 0.0041, 0.6511], ["O", 0.1657, 0.855, 0.9616], ["P", 0.5251, 0.0849, 0.7738], ["O", 0.4887, 0.3523, 0.9224], ["O", 0.0245, 0.6942, 0.6517], ["P", 0.0297, 0.7446, 0.7855], ["O", 0.3931, 0.1584, 0.7181], ["O", 0.9788, 0.1533, 0.6952], ["O", 0.4278, 0.7235, 0.7741], ["O", 0.2859, 0.8112, 0.65], ["O", 0.8022, 0.897, 0.8236], ["P", 0.4966, 0.3482, 0.9533], ["P", 0.5731, 0.4147, 0.6306], ["P", 0.532, 0.7952, 0.6841], ["O", 0.6801, 0.1849, 0.7828], ["O", 0.1252, 0.6906, 0.7958], ["O", 0.0454, 0.3219, 0.8734], ["O", 0.4129, 0.3207, 0.6423], ["P", 0.0433, 0.8341, 0.7039], ["P", 0.1123, 0.9375, 0.9459], ["O", 0.6217, 0.6864, 0.8786], ["Al", 0.8403, 0.5544, 0.7336], ["O", 0.6068, 0.9641, 0.6988], ["O", 0.9963, 0.4501, 0.9622], ["Al", 0.3833, 0.3153, 0.8932], ["O", 0.9186, 0.7294, 0.8065], ["O", 0.4318, 0.5845, 0.8448], ["P", 0.408, 0.8236, 0.6317], ["O", 0.7381, 0.8997, 0.9091], ["P", 0.3296, 0.4781, 0.8195], ["O", 0.6835, 0.5526, 0.7242], ["O", 0.4451, 0.0756, 0.9154], ["P", 0.3814, 0.2151, 0.7442], ["O", 0.0396, 0.3045, 0.7358], ["P", 0.9492, 0.1519, 0.7251], ["O", 0.5046, 0.6748, 0.9225], ["O", 0.1359, 0.5701, 0.6747], ["O", 0.163, 0.1643, 0.652], ["P", 0.552, 0.7229, 0.762], ["O", 0.1629, 0.5381, 0.7557], ["P", 0.5553, 0.5698, 0.8555], ["O", 0.9483, 0.6609, 0.7605], ["P", 0.7778, 0.3552, 0.7815], ["O", 0.0031, 0.5408, 0.6116], ["O", 0.0423, 0.0661, 0.8429], ["P", 0.1564, 0.7072, 0.6692], ["O", 0.7868, 0.4174, 0.808], ["O", 0.6237, 0.3355, 0.9625], ["O", 0.4524, 0.8643, 0.9264], ["Al", 0.0087, 0.0564, 0.6699], ["O", 0.8422, 0.6248, 0.963], ["O", 0.6701, 0.4756, 0.6532], ["P", 0.1405, 0.3914, 0.8983], ["P", 0.5282, 0.4946, 0.7233], ["O", 0.6396, 0.8744, 0.7456], ["Al", 0.0859, 0.0107, 0.7607], ["O", 0.1336, 0.8051, 0.6086], ["O", 0.5986, 0.3126, 0.6119], ["O", 0.5952, 0.8401, 0.9629], ["O", 0.6623, 0.7259, 0.7804], ["O", 0.2052, 0.0272, 0.9225], ["P", 0.6409, 0.9937, 0.7288], ["O", 0.2423, 0.546, 0.8128], ["O", 0.2107, 0.5427, 0.9017], ["P", 0.6545, 0.7496, 0.9076], ["O", 0.4492, 0.9619, 0.7907], ["P", 0.0189, 0.3281, 0.9535], ["O", 0.4621, 0.9544, 0.614], ["O", 0.9267, 0.6869, 0.7073], ["O", 0.4646, 0.3792, 0.7471], ["O", 0.7242, 0.6691, 0.923], ["O", 0.5474, 0.0423, 0.7424], ["P", 0.0048, 0.6757, 0.6203], ["Al", 0.7658, 0.7361, 0.8098], ["O", 0.0209, 0.3128, 0.9222], ["O", 0.4454, 0.4542, 0.6985], ["O", 0.2275, 0.3279, 0.6119], ["O", 0.9732, 0.8276, 0.9303], ["O", 0.9268, 0.1677, 0.8203], ["Al", 0.2468, 0.6447, 0.7848], ["O", 0.6677, 0.6083, 0.8348], ["P", 0.9404, 0.0337, 0.8184], ["O", 0.5048, 0.431, 0.8691], ["O", 0.8709, 0.6734, 0.6117], ["O", 0.3615, 0.2224, 0.9646], ["O", 0.467, 0.0193, 0.9639], ["O", 0.0971, 0.9217, 0.729], ["P", 0.4702, 0.7589, 0.9446], ["O", 0.6769, 0.1117, 0.9309], ["O", 0.5241, 0.8444, 0.652], ["O", 0.237, 0.3268, 0.9007], ["P", 0.8334, 0.7372, 0.9469], ["O", 0.238, 0.3427, 0.835], ["O", 0.9257, 0.363, 0.7731], ["P", 0.8394, 1.0, 0.6205], ["O", 0.9624, 0.0468, 0.7414], ["O", 0.7334, 0.399, 0.7558], ["Al", 0.0644, 0.2389, 0.8452], ["O", 0.0793, 0.0278, 0.964], ["O", 0.5066, 0.6153, 0.7392], ["P", 0.2657, 0.2337, 0.629], ["O", 0.7059, 0.8686, 0.6105], ["O", 0.5114, 0.486, 0.9648], ["O", 0.3564, 0.6932, 0.6138], ["O", 0.1601, 0.3523, 0.9646], ["O", 0.4205, 0.4741, 0.7982], ["O", 0.2757, 0.1277, 0.61], ["O", 0.5563, 0.5161, 0.6106], ["P", 0.3048, 0.0193, 0.898], ["O", 0.9953, 0.024, 0.7907], ["O", 0.1266, 0.8973, 0.779], ["O", 0.836, 0.1323, 0.611]]}, "definitions": "The barrier for holes is the channel's valence edge less the insulator's, and that for electrons is the insulator's conduction edge less the channel's. By our own rule, the glass's valence edge passes over one filled level for every 20 anions, which in oxides usually puts it 0.2 to 0.7 eV under the highest, and with nitrogen can put it further. Its conduction edge passes over up to as many empty levels that are spread over fewer than ten atoms.", "run_times": ["r²SCAN and HSE06 on the channel's crystal (4 atoms): 11 s on 16 vCPUs (Intel Xeon).", "melt, quench and vibrations of the glass with PET-MAD, 6 runs (112 atoms): 1,599 to 1,708 s each on 4 vCPUs (AMD EPYC).", "r²SCAN relaxation of the glass in the DFT code, 6 runs (112 atoms): 231 to 1,158 s each on 16 vCPUs (AMD EPYC, Intel Xeon).", "levels of the glass in the DFT code, once with HSE06 and twice with dielectric-dependent PBE0, 6 runs (112 atoms): 265 to 820 s each on 16 vCPUs (AMD EPYC, Intel Xeon).", "melt and quench of the insulator on the channel with PET-MAD, 10 runs (296 atoms): 1,253 to 2,231 s each on 16 vCPUs (AMD EPYC).", "r²SCAN relaxation of the stack in the DFT code, 10 runs (386 atoms): 482 to 1,193 s each on 16 vCPUs (AMD EPYC, Intel Xeon)."]}